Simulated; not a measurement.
{"material": "Al0.67Sc0.33N with B on 16.7% of the cation sites, as a (0001) film at +2% biaxial strain", "wanted": "its permittivity, stiffness and piezoelectric constants", "series": ["Wurtzites with 8 B on cation sites, in a cell of 48 formula units, as a film at +2% strain: the host changes", "Al0.67Sc0.33N with n B on cation sites, in a cell of 48 formula units, as a film at +2% strain: the number n changes", "Al0.67Sc0.33N with 8 B on cation sites, in a cell of 48 formula units, as a film: the strain changes", "Al0.67Sc0.33N with 8 X on cation sites, in a cell of 48 formula units, as a film at +2% strain: the element X changes"], "method": "Plane-wave PAW DFT in our DFT code, at 0 K, in a neutral periodic cell of 48 formula units, Al24Sc16B8N48, with a smooth cutoff centred at 570 eV (510 in HSE06). Structures were searched with the learned potential PET-MAD, and relaxed on the forces of r²SCAN+rVV10. The cations are in one fixed quasi-random arrangement. The film is a bulk cell with no surfaces, whose plane is held at this strain from the same composition's stress-free wurtzite phase (positive is tensile). Its height is free. Values in r²SCAN, PBEsol and LDA are each relaxed again in that functional, on its own lattice. Gaps are between the last filled and the first empty level on four k-points that include Γ, after a search for lower electronic states, and HSE06's are on the r²SCAN+rVV10 structures. Optical permittivities and Born charges are by perturbation theory, on k-points that our DFT code refines. The ions' harmonic response, the stiffness and the Berry phases are by finite differences on the k-point (¼, ¼, ¼).", "definitions": "Permittivities are relative and at fixed strain, stiffnesses are at fixed field, and piezoelectric constants are the proper ones. All are those of one domain, with no part from moving walls, hopping defects or a change of phase. Axis 3 is c, from a cation to the anion that it bonds along c, and the tensors are averaged about it. d33f = e33/C33 and e31f = e31 − e33·C13/C33 are a clamped film's, kt² = e33²/(e33² + ε₀·ε33·C33), and the sound speed is the longitudinal one at open circuit. Stiffnesses are the slopes of the stress in the strained state, and C13 is that of σ3. The effective polar frequency is that at which one vibration with all the Born charges' strength would give the ions' part of the permittivity. The shifts are means along axis 3, for a field or a strain along it, and linearity is tested only there. Coordinations are Hoppe's effective ones.", "known_errors": ["Mean errors of r²SCAN+rVV10 against measurements at room temperature, with marks that were set beforehand: undoped wurtzites' stiffness, 5% on 15 values (mark 10%); undoped wurtzites' piezoelectric constants, 17% on 6 values (mark 20%); undoped wurtzites' static permittivity, 8% on 5 values (mark 15%); AlScN's stiffness, 5% on 14 values (mark 10%) and 8% on 6 changes with doping (mark 50%); AlScN's piezoelectric constants e, 10% on 11 values (mark 20%) and 22% on 2 changes with doping (mark 50%); AlScN's piezoelectric constants d, 13% on 7 values (mark 30%); d33 in wurtzite alloys other than AlScN, 57% on 4 values (mark 30%), which misses; their gain in d33, 37% on 6 changes with doping (mark 50%); AlN alloys' coupling, 36% on 7 values (mark 30%) and 65% on 2 changes with doping (mark 50%), which misses; AlN alloys' sound speed, 6% on 5 values (mark 7%) and 20% on 3 changes with doping (mark 50%); AlN alloys' static permittivity, 19% on 8 values (mark 20%); wurtzites' optical permittivity, 12% on 11 values (mark 10%) and 37% on 5 changes with doping (mark 50%), which misses.", "For AlN and its alloys alone, the sizes were off by these amounts: static permittivity −35 to +15% (9 values); constants e −13 to +24% (14 values); constants d −22 to +28% (9 values); coupling −4 to +94% (7 values); stiffness −16 to +14% (19 values); optical permittivity −6 to −3% (3 values).", "Most alloys' measured values are films' or resonators', and laboratories differ by up to about half, so that error may not all be the method's. Strained films, GaN's piezoelectric constants and hosts other than AlN, GaN and ZnO weren't checked against measurements.", "Against denser k-meshes, in three alloys, the semilocal permittivities, stiffnesses and e33 moved by 0.2% at most, and the shears' e by under 2%.", "In 8 polar cells VASP, along our DFT code's patterns of shifts, differed on average by 12.6% in the ions' part of ε33, 1.2% in e33 and 0.3% in C33.", "In 12 nitride alloys, the standard deviation between two or three quasi-random arrangements was 0 to 8% in e33, 1 to 12% in d33f and 0 to 5% in ε33."], "phases": {"wurtzite": {"static_permittivity_33": {"r²SCAN+rVV10": 18.02, "r²SCAN": 17.97, "PBEsol": 20.28, "LDA": 19.86}, "static_permittivity_11": {"r²SCAN+rVV10": 11.25, "r²SCAN": 11.3, "PBEsol": 11.96, "LDA": 11.75}, "optical_permittivity_33": {"r²SCAN+rVV10": 5.45, "r²SCAN": 5.42, "PBEsol": 6.05, "LDA": 6.03}, "optical_permittivity_11": {"r²SCAN+rVV10": 5.3, "r²SCAN": 5.27, "PBEsol": 5.82, "LDA": 5.8}, "e33_C_per_m2": {"r²SCAN+rVV10": 2.92, "r²SCAN": 2.8, "PBEsol": 3.16, "LDA": 3.24}, "e31_C_per_m2": {"r²SCAN+rVV10": -0.48, "r²SCAN": -0.46, "PBEsol": -0.49, "LDA": -0.51}, "e15_C_per_m2": {"r²SCAN+rVV10": -0.2, "r²SCAN": -0.2, "PBEsol": -0.2, "LDA": -0.2}, "d33f_pm_per_V": {"r²SCAN+rVV10": 17.12, "r²SCAN": 16.32, "PBEsol": 20.86, "LDA": 20.22}, "e31f_C_per_m2": {"r²SCAN+rVV10": -2.49, "r²SCAN": -2.33, "PBEsol": -2.91, "LDA": -3.0}, "thickness_coupling_kt2_percent": {"r²SCAN+rVV10": 23.9, "r²SCAN": 22.3, "PBEsol": 26.9, "LDA": 27.2}, "C33_GPa": {"r²SCAN+rVV10": 171, "r²SCAN": 172, "PBEsol": 152, "LDA": 160}, "C11_GPa": {"r²SCAN+rVV10": 255, "r²SCAN": 252, "PBEsol": 240, "LDA": 252}, "C12_GPa": {"r²SCAN+rVV10": 127, "r²SCAN": 122, "PBEsol": 124, "LDA": 134}, "C13_GPa": {"r²SCAN+rVV10": 118, "r²SCAN": 115, "PBEsol": 116, "LDA": 123}, "C44_GPa": {"r²SCAN+rVV10": 105, "r²SCAN": 104, "PBEsol": 100, "LDA": 106}, "sound_speed_along_c_km_per_s": {"r²SCAN+rVV10": 8.22, "r²SCAN": 8.19, "PBEsol": 7.88, "LDA": 8.02}, "gap_eV": {"r²SCAN+rVV10": 2.34, "r²SCAN": 2.33, "PBEsol": 1.98, "LDA": 1.93, "HSE06": 3.19}, "lattice_constants_A": {"r²SCAN+rVV10": [3.282, 4.749], "r²SCAN": [3.285, 4.772], "PBEsol": [3.287, 4.714], "LDA": [3.263, 4.656]}, "what_explains_them_in_r²SCAN+rVV10": {"c_over_a": 1.447, "mean_u": 0.4151, "least_and_most_buckling_of_a_column_A": [-0.1, 0.76], "volume_per_cation_site_A3": 22.16, "density_g_per_cm3": 3.319, "by_element": {"Al": {"coordination": 3.9, "bond_A": 1.906, "bader_charge_e": 2.49, "born_charge_11_33_e": [2.66, 2.82], "shift_against_N_pm_per_MV_per_cm": 0.39, "shift_against_N_pm_per_percent_of_strain": 1.48}, "Sc": {"coordination": 4.2, "bond_A": 2.115, "bader_charge_e": 1.9, "born_charge_11_33_e": [3.17, 3.49], "shift_against_N_pm_per_MV_per_cm": 0.74, "shift_against_N_pm_per_percent_of_strain": 1.96}, "B": {"coordination": 2.9, "bond_A": 1.506, "bader_charge_e": 2.25, "born_charge_11_33_e": [2.45, 2.31], "shift_against_N_pm_per_MV_per_cm": 0.27, "shift_against_N_pm_per_percent_of_strain": 0.21}, "N": {"coordination": 2.7, "bond_A": 1.77, "bader_charge_e": -2.26, "born_charge_11_33_e": [-2.79, -2.96]}}, "mean_stress_in_the_plane_GPa": 3.4, "effective_polar_frequency_11_33_per_cm": [575, 415], "ions'_part_of_the_permittivity_33": {"linear": 12.56, "between fields of ±1 MV/cm": 12.52}, "with_the_ions_clamped": {"e33_C_per_m2": -0.35, "C33_GPa": 377}, "ions'_part_of_e33_C_per_m2": {"linear": 3.27, "between strains of ±0.5%": 3.27}}}}, "changes": {"from": "Al0.67Sc0.33N with B on 16.7% of the cation sites, as a (0001) film at 0% biaxial strain", "the wurtzite phase's static permittivity along c": {"r²SCAN+rVV10": 1.51, "r²SCAN": 1.42, "PBEsol": 2.24, "LDA": 2.12, "methods_agree_on_the_sign": "yes"}, "the wurtzite phase's e33, in C/m²": {"r²SCAN+rVV10": 0.42, "r²SCAN": 0.42, "PBEsol": 0.45, "LDA": 0.36, "methods_agree_on_the_sign": "yes"}, "the wurtzite phase's d33 with its plane clamped, in pm/V": {"r²SCAN+rVV10": 4.94, "r²SCAN": 4.82, "PBEsol": 6.07, "LDA": 4.81, "methods_agree_on_the_sign": "yes"}, "the wurtzite phase's thickness coupling kt², in %": {"r²SCAN+rVV10": 6.7, "r²SCAN": 6.6, "PBEsol": 6.8, "LDA": 5.1, "methods_agree_on_the_sign": "yes"}, "the wurtzite phase's C33, in GPa": {"r²SCAN+rVV10": -34, "r²SCAN": -35, "PBEsol": -31, "LDA": -27, "methods_agree_on_the_sign": "yes"}}, "r²SCAN+rVV10_structure_of_the_wurtzite_phase": {"cell_A": [[9.847, 0.0, 0.0], [0.0, 11.371, 0.0], [0.0, 0.0, 9.498]], "fractional_positions": {"Al": "0.0033 0.0095 0.0030; 0.1772 0.2435 0.0097; 0.0087 0.1696 0.2597; 0.9950 0.0215 0.5103; 0.9992 0.1827 0.7531; 0.1573 0.9258 0.2574; 0.9832 0.4933 0.5169; 0.0012 0.6602 0.7283; 0.1649 0.9263 0.7538; 0.3433 0.1698 0.2744; 0.5111 0.4119 0.2564; 0.5229 0.2505 0.5044; 0.3367 0.4993 0.0189; 0.4982 0.7478 0.0068; 0.5277 0.9183 0.2676; 0.5239 0.7415 0.5206; 0.5086 0.9106 0.7477; 0.8429 0.2367 0.9979; 0.6802 0.1646 0.2673; 0.8345 0.2641 0.5032; 0.6796 0.1606 0.7306; 0.8437 0.9233 0.2736; 0.6888 0.4865 0.5170; 0.8435 0.9214 0.7359", "Sc": "0.1517 0.4178 0.2249; 0.0068 0.4848 0.9345; 0.1524 0.7533 0.9949; 0.1310 0.7559 0.4864; 0.3430 0.0044 0.9969; 0.5139 0.2571 0.9828; 0.3485 0.9902 0.4865; 0.3276 0.1764 0.7109; 0.5129 0.4252 0.7355; 0.3387 0.6783 0.2493; 0.3266 0.4862 0.4749; 0.3215 0.6595 0.7364; 0.6813 0.9952 0.9963; 0.8305 0.4265 0.2102; 0.8320 0.7445 0.9784; 0.6955 0.6712 0.2660", "B": "0.1039 0.2840 0.5205; 0.1680 0.4194 0.7002; 0.9942 0.6830 0.2150; 0.6868 0.9560 0.5304; 0.7944 0.3787 0.7822; 0.6094 0.5291 0.0135; 0.8037 0.6890 0.5724; 0.6501 0.6948 0.7864", "N": "0.9987 0.0081 0.2070; 0.1775 0.2284 0.2057; 0.0089 0.1894 0.4626; 0.1308 0.3980 0.4477; 0.0065 0.0167 0.7040; 0.1404 0.2834 0.6729; 0.0126 0.1705 0.9485; 0.1838 0.4075 0.9989; 0.9875 0.5534 0.1992; 0.1335 0.7508 0.2310; 0.9444 0.6593 0.5350; 0.1448 0.9313 0.4537; 0.0475 0.4949 0.7100; 0.1533 0.7644 0.7126; 0.9955 0.6622 0.9212; 0.1612 0.9298 0.9560; 0.3473 0.9918 0.2350; 0.5108 0.2483 0.2097; 0.3620 0.1683 0.4721; 0.5228 0.4173 0.4607; 0.3407 0.9848 0.7090; 0.5195 0.2482 0.7097; 0.3322 0.1759 0.9354; 0.5067 0.4472 0.9576; 0.3445 0.4952 0.2317; 0.5223 0.7619 0.2051; 0.3442 0.6792 0.4779; 0.5548 0.9031 0.4699; 0.3048 0.4730 0.6939; 0.5231 0.7363 0.7197; 0.3351 0.6629 0.9808; 0.5105 0.9006 0.9437; 0.6812 0.0017 0.2124; 0.8443 0.2399 0.1955; 0.6828 0.1819 0.4600; 0.8366 0.4190 0.4336; 0.6735 0.9914 0.6861; 0.8352 0.2611 0.7055; 0.6856 0.1618 0.9324; 0.8302 0.3899 0.9336; 0.6456 0.5114 0.1649; 0.8702 0.7615 0.2039; 0.6849 0.6536 0.4850; 0.8251 0.9430 0.4731; 0.7121 0.4629 0.7062; 0.7862 0.7364 0.7215; 0.6435 0.6481 0.9390; 0.8583 0.9191 0.9326"}}, "run_times": ["one phase's search with PET-MAD, and its r²SCAN+rVV10 relaxations in our DFT code, 2 runs (96 atoms): 191 to 359 s each on 8 vCPUs (AMD EPYC).", "one phase's r²SCAN+rVV10 relaxations in our DFT code as a clamped film, with starts and steps from PET-MAD (96 atoms): 325 s on 8 vCPUs (AMD EPYC).", "r²SCAN+rVV10 relaxations and responses to fields and strains, for 1 phase, in our DFT code (96 atoms): 642 s on 16 vCPUs (AMD EPYC).", "the phases relaxed again in r²SCAN, in our DFT code, with steps from PET-MAD (96 atoms): 133 s on 8 vCPUs (AMD EPYC).", "r²SCAN relaxations and responses to fields and strains, for 1 phase, in our DFT code (96 atoms): 676 s on 16 vCPUs (Intel Xeon).", "the phases relaxed again in PBEsol, in our DFT code, with steps from PET-MAD (96 atoms): 64 s on 8 vCPUs (AMD EPYC).", "PBEsol relaxations and responses to fields and strains, for 1 phase, in our DFT code (96 atoms): 423 s on 16 vCPUs (AMD EPYC).", "the phases relaxed again in LDA, in our DFT code, with steps from PET-MAD (96 atoms): 96 s on 8 vCPUs (AMD EPYC).", "LDA relaxations and responses to fields and strains, for 1 phase, in our DFT code (96 atoms): 449 s on 16 vCPUs (Intel Xeon).", "HSE06 single points in our DFT code, with a search for lower electronic states (96 atoms): 10 s on one H200."]}